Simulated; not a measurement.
{"formula": "CaAuSb", "space_group": "R3m", "property": "electric field gradients and quadrupole couplings", "method": {"name": "r²SCAN+rVV10", "program": "dft", "known_error": "These runs use's own PAW data, which differ from the ground state's."}, "notes": ["The gradients are for atoms at rest. Vzz is the tensor's principal value of largest size. A coupling is the size of eQVzz/h, for the isotope's tabulated quadrupole moment Q (Stone, IAEA, INDC(NDS)-0833, 2021). A site's number counts its element's sites in the structure's order.", "Spin–orbit coupling is left out, which can move the gradients at and beside Au and Sb. In our tests it moved some heavy elements' by next to nothing, and Bi's in Bi₂Se₃ by over half."], "structure": {"cell": {"a": 4.633, "c": 24.812}, "sites": [["Ca", "3a", 0, 0, 0], ["Ca", "3a", 0, 0, 0.1643], ["Au", "3a", 0, 0, 0.2827], ["Au", "3a", 0, 0, 0.7579], ["Sb", "3a", 0, 0, 0.409], ["Sb", "3a", 0, 0, 0.582]], "relaxed_in": "r²SCAN+rVV10", "starting_structure": "a calculated one from the Alexandria database"}, "values": {"sites": {"Ca1": {"Vzz_1e21_V_per_m2": 1.45, "asymmetry": 0.0, "isotope": "43Ca", "quadrupole_coupling_size_MHz": 1.43, "highest_NQR_line_MHz": 0.307}, "Ca2": {"Vzz_1e21_V_per_m2": -2.01, "asymmetry": 0.0, "isotope": "43Ca", "quadrupole_coupling_size_MHz": 1.98, "highest_NQR_line_MHz": 0.425}, "Au1": {"Vzz_1e21_V_per_m2": 23.0, "asymmetry": 0.0, "Vzz_axis": "along c (along its bonds to Ca and Sb)", "isotope": "197Au", "quadrupole_coupling_size_MHz": 304, "highest_NQR_line_MHz": 152}, "Au2": {"Vzz_1e21_V_per_m2": 44.5, "asymmetry": 0.0, "Vzz_axis": "along c", "isotope": "197Au", "quadrupole_coupling_size_MHz": 589, "highest_NQR_line_MHz": 295}, "Sb1": {"Vzz_1e21_V_per_m2": -5.67, "asymmetry": 0.0, "isotope": "121Sb", "quadrupole_coupling_size_MHz": 74.5, "highest_NQR_line_MHz": 22.3}, "Sb2": {"Vzz_1e21_V_per_m2": -18.0, "asymmetry": 0.0, "isotope": "121Sb", "quadrupole_coupling_size_MHz": 236, "highest_NQR_line_MHz": 70.9}}}, "ground_state": {"method": "r²SCAN+rVV10", "program": "dft", "energy_above_hull_meV_per_atom": 57, "magnetic_order": "none"}, "notes_on_the_results": {"notes": ["By Löwdin's projections in the DFT code, Au1's d orbitals hold 9.66 electrons, and dxy + dx²−y² − (dxz + dyz)/2 − dz² is −0.02, with z along the axis of Vzz; Au2's d orbitals hold 9.69 electrons, and dxy + dx²−y² − (dxz + dyz)/2 − dz² is −0.06, with z along the axis of Vzz. These counts move charge from anions to cations, so they compare only between sites with like neighbours, and to about 0.03 electron. A positive imbalance makes Vzz more positive, but uneven p orbitals, which aren't counted, often outweigh it.", "The gradient at Au1 and Au2 is less sure than the known error says. Those of linear gold(I) were 11 to 38% too small, and those of square-planar gold(III) up to 1.9 mm/s off, most of all where the measured one is near zero.", "At Ca1, Ca2, Sb1 and Sb2, a coarser mesh of k-points may change the gradient by up to a quarter, or by 0.04 × 10²¹ V/m² where it is small.", "The remaining notes are on the crystal's structure and ground state.", "The crystal lies 57 meV per atom above another structure of this formula, one from OQMD in space group P6_3mc.", "Another structure of this formula, a measured one (COD 1510062) in space group P6_3/mmc, lies 46 meV per atom below the crystal."]}, "run_times": {"this_property": ["r²SCAN+rVV10 single point with electric field gradients (6 atoms, 2,916 k-points): 36 s on 4 vCPUs (AMD EPYC).", "r²SCAN+rVV10 single point with electric field gradients on a coarser k-mesh as a check (6 atoms, 1,372 k-points): 48 s on 4 vCPUs (Intel Xeon).", "r²SCAN+rVV10 single point (6 atoms, 578 k-points): 43 s on 4 vCPUs (Intel Xeon).", "Together these used 8.5 vCPU-minutes."]}}